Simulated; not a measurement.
{"material": "amorphous SiO₂/largely crystalline HfO₂ with an oxide layer of 50% Dy and 50% Hg", "family": "dipole layers between amorphous silica and largely crystalline hafnia", "design": {"dopant": "Hg", "codopant": "Dy", "share": 50}, "added_cations_1e14_per_cm2": {"Dy": 3.63, "Hg": 3.63}, "method": "Learned potentials made this structure. NEP89 quenched the two films, and PET-MAD relaxed them, and then, with every mass set to 25 u, melted the middle of the stack at 5000 K, held it at 3200 K for 4.5 ps, cooled it to 1400 K in 9 ps and then to 100 K, and relaxed it. r²SCAN in our DFT code at 500 eV (PAW, Γ point, dipole correction) then relaxed it for up to 12 steps, towards 0.12 eV/Å. Atoms tagged 0 stayed where the potentials put them, and those tagged 2 moved as one body. The undoped stacks' and crystalline oxides' values were calculated beforehand in our DFT code, with the same PAW files. A threshold shift is the vacuum step of a blank, which is the same stack with a layer of HfO₂, less this stack's. The learned potential is poor for open 4f shells, so it melted Y in place of Dy, and only the DFT relaxation tells the two apart. There Dy is trivalent, with its 4f electrons held in the core, so their levels are left out of the gap.", "check_against_measurements": "This method missed its check: for six elements, differences between mean shifts were 0.32 V off, where 0.25 was allowed and predicting no change gives 0.44. That supports a large change's direction, and not its size. The other quantities are unchecked. Measured with Dy alone, in other stacks: about −0.25 V from a 1 nm cap, of which an unknown share reached the interface (Van Elshocht et al., Journal of Vacuum Science and Technology B 27, 209, 2009). No measured shift was compared for Hg.", "limits": "There is no silicon channel, gate metal or fixed charge, and the layer was put at the interface by hand. The potentials have no explicit long-range electrostatics. PET-MAD's energies favour large dipoles more than r²SCAN's do, so it probably exaggerates differences between layers. The slab's free faces can set its gap. The melt's height is fixed by an assumed volume for each oxide, which the added thickness mostly repeats.", "note": "This is one small glass. Its step scatters from glass to glass by 0.6 to 1.2 V, depending on the layer, so only the mean of many is a prediction. A state's shares are as our DFT code divides it among the atoms, and another division would give other shares.", "caution": "Some of these results are doubtful; see the notes after them.", "zero_of_the_shifts": "The blank only adds HfO₂ to HfO₂, which should shift nothing, yet its vacuum step lies 0.26 ± 0.05 V from that of the stack with no layer, for an unknown cause. So the zero of these shifts is unsure by about that much, and those from the blank were mostly more negative than the measured ones.", "left_out_of_the_mean_because": "the gap was under 0.2 eV", "r2SCAN": {"vacuum_step_hafnia_less_silica_eV": -0.9, "slab_gap_eV": 0.03, "highest_filled_state_shares": {"O": 0.88, "Si": 0.01, "Hf": 0.03, "Dy": 0.01, "Hg": 0.08}, "lowest_empty_state_shares": {"O": 0.9, "Si": 0.0, "Hf": 0.03, "Dy": 0.01, "Hg": 0.06}, "threshold_shift_V": -0.271, "largest_force_left_eV_per_angstrom": 0.107, "dopants": {"Dy": {"effective_coordination_number": 5.82, "oxygen_bond_angstrom": 2.294, "share_of_its_oxygens_on_Si": 0.32, "share_of_its_oxygens_on_Hf": 0.79}, "Hg": {"effective_coordination_number": 1.64, "oxygen_bond_angstrom": 2.054, "share_of_its_oxygens_on_Si": 0.57, "share_of_its_oxygens_on_Hf": 0.43}}, "Si_O_Si_bridges": 43, "oxygens_on_one_Si": 10, "O_O_bonds": 0}, "structure_from_the_learned_potentials": {"cell_angstrom": [10.5, 10.5, 29.0], "elements": "O O O O O Si Si O O O O O O O Si O O Si O O O Si Si Si Si O O Si O O O Si O Si O O O O O O O Si O O O Si O Si O O Si Si O O Si O Si O O Si Si O O O Si O Si O O Si O Si Hf Hf Hf Hf Hf O O O O Hf O O Hf O Hf Hf Hf O O O O Hf O Hf O O O O O O O O O O O O O O O Hf Hf O Hf O Hf O O O Hf O Hf O O O O Hf O Hf O Hf Hf Hf O O O O O O O O O Hf Dy O O O Dy O O Dy Hg Hg O O O O Hg Hg O Dy", "tags": "111011110011111000011110100010110000011011011000010000010010110001100001212121212122212122111222111222212211211212212212111122111111212212212211111111111111111111", "positions_angstrom": [[4.322, 9.297, 13.737], [2.403, 7.752, 10.544], [2.05, 4.554, 10.042], [6.349, 4.383, 5.739], [6.92, 8.936, 9.337], [5.216, 10.387, 12.871], [2.247, 3.794, 11.473], [4.179, 0.84, 12.044], [3.03, 7.819, 6.092], [0.044, 4.913, 8.47], [10.201, 0.98, 12.856], [8.247, 1.95, 11.701], [8.399, 9.87, 11.613], [7.73, 4.727, 11.114], [3.511, 4.912, 15.491], [4.617, 9.996, 6.26], [5.6, 1.878, 5.746], [1.66, 4.864, 8.526], [2.139, 3.711, 7.494], [1.328, 4.211, 12.695], [6.453, 6.395, 9.321], [7.8, 3.158, 10.693], [2.474, 8.931, 9.413], [7.954, 4.515, 6.004], [6.77, 6.044, 10.902], [3.749, 8.804, 8.441], [10.024, 2.492, 7.425], [2.183, 3.877, 5.873], [6.397, 2.8, 9.996], [4.959, 3.397, 7.819], [3.317, 6.366, 16.127], [9.406, 0.661, 11.491], [3.728, 3.622, 5.443], [8.817, 10.15, 6.14], [9.662, 0.844, 5.408], [1.021, 2.878, 5.278], [1.15, 9.013, 8.438], [5.833, 3.458, 13.472], [5.519, 5.759, 11.888], [2.187, 6.271, 7.931], [1.975, 2.15, 11.366], [4.854, 4.55, 12.81], [5.723, 0.973, 8.218], [9.546, 8.262, 9.663], [2.562, 10.314, 10.251], [6.803, 7.678, 8.291], [1.872, 5.429, 5.464], [10.202, 9.527, 8.922], [5.679, 7.827, 7.122], [4.687, 3.932, 16.024], [5.149, 3.364, 6.191], [10.038, 2.383, 5.797], [9.385, 9.998, 7.641], [8.171, 4.303, 7.619], [5.798, 0.552, 6.636], [3.879, 1.994, 9.675], [9.48, 3.697, 8.367], [8.848, 3.365, 5.258], [10.169, 0.308, 10.061], [4.233, 8.568, 6.926], [7.239, 8.944, 10.957], [9.104, 3.063, 9.754], [7.244, 10.468, 6.256], [8.555, 5.945, 5.487], [9.135, 7.288, 6.206], [3.839, 3.861, 11.748], [5.262, 2.316, 8.968], [8.223, 7.359, 7.565], [0.26, 7.228, 6.384], [1.817, 6.752, 6.42], [8.934, 8.699, 5.405], [3.168, 1.175, 10.857], [0.871, 1.343, 23.306], [4.447, 4.895, 19.52], [3.466, 3.093, 22.221], [9.875, 8.385, 19.393], [8.714, 6.593, 22.198], [6.242, 8.831, 18.513], [2.349, 4.842, 21.926], [0.46, 4.732, 17.694], [7.594, 4.844, 21.914], [1.955, 3.149, 17.648], [4.836, 3.097, 23.695], [7.278, 10.087, 23.731], [6.13, 1.342, 23.318], [8.82, 0.101, 15.464], [3.466, 6.595, 22.219], [9.65, 4.939, 16.116], [8.712, 10.093, 22.197], [2.023, 3.091, 23.742], [8.546, 4.485, 17.882], [9.099, 6.521, 19.979], [0.78, 2.877, 19.322], [6.131, 4.843, 23.315], [10.081, 3.093, 23.673], [0.875, 4.84, 23.308], [3.399, 8.639, 17.718], [5.259, 0.448, 16.237], [2.127, 3.997, 15.637], [4.876, 1.349, 21.736], [4.876, 8.343, 21.734], [7.28, 6.593, 23.729], [2.021, 6.593, 23.735], [3.349, 1.644, 17.969], [7.595, 8.342, 21.91], [10.123, 1.346, 21.716], [5.857, 3.516, 19.005], [8.762, 3.04, 20.014], [10.124, 8.347, 21.718], [3.064, 4.637, 18.193], [9.012, 1.287, 17.906], [6.132, 8.34, 23.313], [7.452, 2.758, 18.124], [7.279, 3.094, 23.731], [0.875, 8.344, 23.306], [3.339, 1.628, 14.703], [3.464, 10.096, 22.218], [4.835, 10.096, 23.69], [5.463, 6.391, 18.597], [2.02, 10.094, 23.739], [10.32, 10.351, 16.75], [6.47, 1.077, 18.794], [4.652, 1.482, 19.526], [3.923, 10.154, 20.069], [10.082, 6.594, 23.672], [4.835, 6.595, 23.694], [3.618, 3.069, 20.221], [4.578, 8.299, 19.31], [0.465, 6.452, 15.75], [1.889, 7.421, 17.029], [3.602, 6.655, 20.181], [9.918, 4.672, 19.421], [8.712, 3.094, 22.198], [10.091, 1.222, 19.612], [2.348, 1.345, 21.923], [10.123, 4.841, 21.72], [1.104, 1.458, 16.364], [2.35, 8.347, 21.925], [4.874, 4.848, 21.735], [8.93, 10.092, 20.176], [10.079, 10.099, 23.672], [7.594, 1.342, 21.92], [8.097, 6.042, 15.646], [5.216, 2.202, 15.132], [1.297, 2.5, 14.164], [7.498, 7.4, 11.447], [7.118, 2.409, 16.143], [0.931, 7.358, 18.741], [3.143, 0.06, 16.387], [0.596, 10.245, 18.749], [3.9, 5.264, 13.917], [8.315, 1.76, 14.241], [10.341, 7.564, 11.406], [6.75, 6.357, 17.081], [9.763, 3.371, 14.866], [1.319, 9.131, 16.065], [6.233, 0.794, 13.724], [9.106, 8.865, 17.62], [0.344, 6.919, 13.769], [3.367, 8.261, 12.275], [5.896, 9.495, 11.668], [7.124, 10.189, 17.203]]}, "structure_after_r2SCAN": {"cell_angstrom": [10.5, 10.5, 29.0], "elements": "O O O O O Si Si O O O O O O O Si O O Si O O O Si Si Si Si O O Si O O O Si O Si O O O O O O O Si O O O Si O Si O O Si Si O O Si O Si O O Si Si O O O Si O Si O O Si O Si Hf Hf Hf Hf Hf O O O O Hf O O Hf O Hf Hf Hf O O O O Hf O Hf O O O O O O O O O O O O O O O Hf Hf O Hf O Hf O O O Hf O Hf O O O O Hf O Hf O Hf Hf Hf O O O O O O O O O Hf Dy O O O Dy O O Dy Hg Hg O O O O Hg Hg O Dy", "tags": "111011110011111000011110100010110000011011011000010000010010110001100001212121212122212122111222111222212211211212212212111122111111212212212211111111111111111111", "positions_angstrom": [[4.127, 9.282, 13.722], [2.423, 7.655, 10.467], [2.041, 4.54, 10.033], [6.349, 4.383, 5.739], [6.875, 8.921, 9.356], [5.096, 10.288, 12.827], [2.236, 3.726, 11.412], [4.173, 0.789, 11.946], [3.03, 7.819, 6.092], [0.044, 4.913, 8.47], [10.127, 0.932, 12.81], [8.182, 1.907, 11.654], [8.312, 9.852, 11.598], [7.709, 4.698, 11.102], [3.305, 4.828, 15.311], [4.617, 9.996, 6.26], [5.6, 1.878, 5.746], [1.66, 4.864, 8.526], [2.139, 3.711, 7.494], [1.285, 4.147, 12.616], [6.445, 6.377, 9.299], [7.756, 3.137, 10.66], [2.467, 8.884, 9.396], [7.954, 4.515, 6.004], [6.751, 6.011, 10.871], [3.749, 8.804, 8.441], [10.024, 2.492, 7.425], [2.183, 3.877, 5.873], [6.33, 2.792, 10.008], [4.959, 3.397, 7.819], [3.031, 6.298, 15.885], [9.336, 0.61, 11.447], [3.728, 3.622, 5.443], [8.817, 10.15, 6.14], [9.662, 0.844, 5.408], [1.021, 2.878, 5.278], [1.15, 9.013, 8.438], [5.77, 3.406, 13.407], [5.473, 5.71, 11.82], [2.187, 6.271, 7.931], [1.931, 2.091, 11.342], [4.81, 4.5, 12.718], [5.723, 0.973, 8.218], [9.5, 8.276, 9.637], [2.498, 10.241, 10.277], [6.803, 7.678, 8.291], [1.872, 5.429, 5.464], [10.202, 9.527, 8.922], [5.679, 7.827, 7.122], [4.501, 3.889, 15.873], [5.149, 3.364, 6.191], [10.038, 2.383, 5.797], [9.385, 9.998, 7.641], [8.171, 4.303, 7.619], [5.798, 0.552, 6.636], [3.804, 1.941, 9.604], [9.48, 3.697, 8.367], [8.848, 3.365, 5.258], [10.134, 0.301, 10.047], [4.233, 8.568, 6.926], [7.185, 8.881, 10.971], [9.076, 3.047, 9.743], [7.244, 10.468, 6.256], [8.555, 5.945, 5.487], [9.135, 7.288, 6.206], [3.824, 3.764, 11.666], [5.216, 2.3, 8.957], [8.223, 7.359, 7.565], [0.26, 7.228, 6.384], [1.817, 6.752, 6.42], [8.934, 8.699, 5.405], [3.121, 1.118, 10.799], [0.517, 1.264, 23.005], [4.17, 4.813, 19.247], [3.112, 3.015, 21.92], [9.557, 8.279, 19.142], [8.36, 6.515, 21.897], [5.952, 8.748, 18.374], [1.996, 4.763, 21.625], [0.174, 4.608, 17.414], [7.24, 4.766, 21.612], [1.673, 3.034, 17.395], [4.483, 3.019, 23.394], [6.925, 10.009, 23.43], [5.777, 1.263, 23.016], [8.559, 0.001, 15.253], [3.113, 6.516, 21.918], [9.367, 4.865, 15.838], [8.358, 10.014, 21.896], [1.669, 3.012, 23.441], [8.261, 4.419, 17.6], [8.746, 6.437, 19.69], [0.487, 2.778, 19.046], [5.777, 4.764, 23.014], [9.727, 3.014, 23.372], [0.522, 4.762, 23.007], [3.09, 8.55, 17.475], [5.033, 0.346, 16.088], [1.94, 3.895, 15.413], [4.522, 1.271, 21.435], [4.522, 8.265, 21.433], [6.926, 6.515, 23.428], [1.668, 6.515, 23.434], [3.1, 1.553, 17.665], [7.242, 8.264, 21.609], [9.769, 1.268, 21.415], [5.575, 3.433, 18.739], [8.467, 2.971, 19.724], [9.77, 8.268, 21.417], [2.806, 4.574, 17.892], [8.738, 1.18, 17.651], [5.779, 8.262, 23.012], [7.218, 2.676, 17.941], [6.925, 3.016, 23.43], [0.521, 8.266, 23.005], [3.167, 1.559, 14.51], [3.11, 10.018, 21.917], [4.481, 10.018, 23.389], [5.174, 6.363, 18.246], [1.667, 10.015, 23.438], [10.072, 10.238, 16.494], [6.187, 0.976, 18.575], [4.347, 1.401, 19.249], [3.574, 10.087, 19.767], [9.728, 6.516, 23.371], [4.481, 6.516, 23.393], [3.287, 3.009, 19.891], [4.206, 8.236, 19.098], [0.206, 6.33, 15.472], [1.589, 7.335, 16.785], [3.276, 6.564, 19.863], [9.622, 4.619, 19.152], [8.358, 3.015, 21.897], [9.826, 1.112, 19.346], [1.994, 1.267, 21.622], [9.77, 4.763, 21.419], [0.864, 1.361, 16.121], [1.996, 8.268, 21.624], [4.52, 4.769, 21.434], [8.602, 10.01, 19.865], [9.725, 10.02, 23.371], [7.241, 1.264, 21.619], [7.777, 5.921, 15.317], [5.033, 2.142, 14.991], [1.111, 2.345, 13.969], [7.492, 7.345, 11.441], [6.913, 2.308, 15.967], [0.584, 7.2, 18.469], [2.895, -0.053, 16.102], [0.329, 10.125, 18.501], [3.787, 5.209, 13.769], [8.119, 1.706, 14.074], [10.388, 7.287, 11.172], [6.426, 6.188, 16.731], [9.576, 3.311, 14.64], [1.052, 9.029, 15.807], [6.085, 0.716, 13.68], [8.816, 8.766, 17.354], [0.552, 6.377, 13.414], [3.238, 8.184, 12.257], [5.814, 9.328, 11.718], [6.94, 10.126, 16.99]]}, "notes_on_the_results": {"known_limit": "Where our DFT code holds a lanthanide's 4f shell in the core, it uses pslibrary's PAW files with an added f projector. That projector was set by agreement with VASP, so a repeat in VASP isn't wholly independent. "}, "run_times": ["melt and quench of 2 cells with the learned potential PET-MAD, 64 runs (162 atoms): 2,277 to 5,205 s each on 4 vCPUs (AMD EPYC, Intel Xeon).", "r²SCAN relaxation in our DFT code, 122 runs (162 atoms): 187 to 1,549 s each on 16 vCPUs (AMD EPYC, Intel Xeon).", "HSE06 single point in our DFT code, 3 runs (162 atoms): 560 to 1,473 s each on 16 vCPUs (AMD EPYC, Intel Xeon)."]}